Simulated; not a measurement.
{"formula": "Sb2Se3", "space_group": "Pnma", "property": "refractive index and optical absorption", "method": {"name": "r²SCAN+rVV10 by independent particles, moved to HSE06's gap, without excitons, local fields, phonons or spin–orbit coupling", "program": "dft", "known_error": "In our tests on 54 crystals with direct gaps over 1.2 eV, it missed the refractive index measured below the gap by 3% on average, while Abbe numbers were about a quarter too high, and absorption near the edge was often only half the measured."}, "notes": ["Local fields would lower the index and the absorption most for light polarised perpendicular to its chains. If p, d or f levels of Sb form a band edge, spin–orbit coupling mixes them, which can brighten a weak or forbidden transition, though not one that parity forbids, and can shrink the spread between polarisations.", "The remaining notes are on the crystal's structure and ground state.", "A crystal with this formula and space group has been made, but this one began from another, predicted structure, and needn't have the same arrangement of atoms."], "caution": "Some of these results are doubtful; see the notes after them.", "values": {"refractive_index_at_long_wavelengths": 3.3, "electronic_permittivity": 10.9, "refractive_index_at_589_nm": 3.89, "refractive_index_at_589_nm_by_polarisation": {"along a": 3.98, "along b": 4.21, "along c": 3.45}, "birefringence_at_long_wavelengths": 0.245, "birefringence_at_589_nm": 0.754, "abbe_number": null, "onset_of_direct_absorption_at_1_per_μm_eV": 1.29, "onset_above_band_gap_eV": 0.53, "onset_of_direct_absorption_at_10_per_μm_eV": 2.14, "direct_absorption_at_589_nm_per_μm": 9.3, "efficiency_of_an_ideal_solar_cell_0.5_μm_thick_by_direct_absorption_percent": 17.7}, "measured": ["Measured: electronic permittivity 13.7 (along a, 300 K, infrared reflectance).", "Measured: electronic permittivity 15.1 (Sb2S3 type, single crystal, along c, 90 K, infrared reflectivity).", "Measured: electronic permittivity 13.7 (Sb2S3 type, single crystal, in the basal plane, 300 K, infrared reflectivity).", "Measured: refractive index 5.132 (at 633 nm, crystalline state, ellipsometry).", "Measured: refractive index 4.05 (at 1550 nm, crystalline state, ellipsometry).", "Measured: refractive index 4.939 (at 800 nm, crystalline state, ellipsometry)."], "structure": {"cell": {"a": 12.352, "b": 3.83, "c": 12.606}, "sites": [["Sb", "4c", 0.0253, 0.25, 0.2429], ["Sb", "4c", 0.2585, 0.25, 0.0665], ["Se", "4c", 0.3853, 0.25, 0.5311], ["Se", "4c", 0.2333, 0.25, 0.2709], ["Se", "4c", 0.5165, 0.25, 0.8826]], "relaxed_in": "r²SCAN+rVV10", "starting_structure": "a calculated one from the Alexandria database"}, "ground_state": {"method": "r²SCAN+rVV10", "program": "dft", "energy_above_hull_meV_per_atom": 68, "magnetic_order": "none"}, "notes_on_the_results": {"notes": ["Every transition is moved up by 0.25 eV, which makes the least direct gap 0.77 eV, as in HSE06. That is also its band gap, to within 0.02 eV.", "The transition across r²SCAN+rVV10's least direct gap, at Γ, is weak: its Kane energy 2|p|²/m is 0.06 eV, as a mean over polarisations (0.00 along a, 0.00 along b and 0.18 along c). The first transition at that point whose mean Kane energy is 1 eV or more lies 0.54 eV higher.", "Direct absorption that is under 1 per μm, but can still matter in a thick piece, begins at the least direct gap of 0.77 eV.", "Some polarisation reaches 1 per μm at 1.19 eV, and at 1.49 eV all of them do, a spread of 0.29 eV. By axis, it is first reached at 1.19 eV along a, 1.49 eV along b and 1.29 eV along c.", "Up to 8 eV, the mean ε₂, smoothed by 0.1 eV, has a peak of 15 at 3.7 eV.", "Light of 589 nm lies above the direct gap, so the index there is the real part of a complex one, which we haven't tested and which can change fast with the wavelength. The mean index rises by 0.4904 from 656 to 486 nm, for an Abbe number of 5.9, which doesn't count, since the crystal absorbs at or near those wavelengths.", "Sunlight (AM1.5G) offers 57.1 mA/cm² above the band gap of 0.76 eV, of which a film 500 nm thick on a mirror, with no reflection at its front, absorbs 40.8. With only the radiative loss of a perfect absorber with that gap, a film's efficiency would be 17.7%.", "Spin–orbit coupling, which is left out, narrows the least direct gap by 0.07 eV, and may move the onsets by as much.", "The onsets share the error of HSE06's gap. In our tests on 27 semiconductors to which it gave under 1 eV, HSE06 missed the measured gap by 0.2 eV on average.", "The remaining notes are on the crystal's structure and ground state.", "The crystal's relaxation moved far from the starting structure.", "The crystal lies 68 meV per atom above another structure of this formula, a measured one (COD 1537807) in space group Pnma too but with its atoms arranged differently.", "In r²SCAN+rVV10, a gap as narrow as this crystal's is often half the real one, or less."]}, "run_times": {"this_property": ["HSE06 single point with band energies (20 atoms, 32 k-points, bands at 1 k-point): 32 s on 32 vCPUs (AMD EPYC).", "r²SCAN+rVV10 single point with independent-particle optics (20 atoms, 81 k-points, 261 bands, k·p interpolation between the k-points): 51 s on 16 vCPUs (AMD EPYC).", "r²SCAN+rVV10 single point with independent-particle optics (20 atoms, 81 k-points, 1 k-point for the optics, 32 empty bands): 30 s on 16 vCPUs (AMD EPYC).", "Together these used 39 vCPU-minutes."]}}